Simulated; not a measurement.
{"formula": "PrRu4P12", "space_group": "Im-3", "property": "relaxed structure and ground state", "method": {"name": "optB88-vdW", "program": "VASP 6.6.1", "in_general": "The crystal is relaxed with density functional theory in VASP, a plane-wave PAW code, using optB88-vdW, a nonlocal van der Waals functional, with spin. DFT starts from a learned potential's guess (PET-MAD or PET-OMat) where that lies near the starting structure, and from the starting structure too where the guess goes far. A few collinear magnetic orders are tried wherever a moment survives, and the relaxation keeps the starting symmetry unless such an order lowers it. All this is at 0 K, for perfectly ordered crystals, without zero-point energy, spin–orbit coupling or a Hubbard U. VASP gives the energies, forces and stresses, and our own optimiser moves the atoms and the cell, with the stress corrected for the finite cutoff.", "caveats": ["Holding 4f in the core can leave false steps in formation energy against La and Lu, which keep it in the valence. We haven't measured them in optB88-vdW. A frozen 4f shell overstates the lanthanides' contraction. In our r²SCAN tests against measured cells, insulators' volumes were typically 2% too large with Pr or Nd and 1 to 2% too small with Dy to Tm, against 0.5% too large with Y, La or Lu.", "Our PAW files hold the 4f electrons of Pr in the core, as those of a trivalent ion, so its 4f moments and levels are left out unless a method treats that shell by name."]}, "notes": ["Pr is calculated as trivalent, with its 4f electrons held in the core, so their moment and levels are left out.", "Holding 4f in the core can leave false steps in formation energy against La and Lu, which keep it in the valence. We haven't measured them in optB88-vdW. A frozen 4f shell overstates the lanthanides' contraction. In our r²SCAN tests against measured cells, insulators' volumes were typically 2% too large with Pr or Nd and 1 to 2% too small with Dy to Tm, against 0.5% too large with Y, La or Lu."], "structure": {"cell": {"a": 8.138}, "sites": [["Pr", "2a", 0, 0, 0], ["Ru", "8c", 0.25, 0.25, 0.25], ["P", "24g", 0, 0.1437, 0.3572]], "relaxed_in": "optB88-vdW", "starting_structure": "a calculated one from the Materials Project", "before_relaxation": {"space_group": "Im-3", "cell": {"a": 8.072}, "sites": [["Pr", "2a", 0, 0, 0], ["Ru", "8c", 0.25, 0.25, 0.25], ["P", "24g", 0, 0.1434, 0.3584]]}}, "values": {"volume_Å3_per_atom": 15.85, "density_g_per_cm3": 5.65, "formation_energy_eV_per_atom": -0.658, "band_gap_eV": 0.0, "magnetic_order_without_4f_moments": "none"}, "notes_on_the_results": {"notes": ["Relaxed PrRu₄P₁₂: space group Im-3, 17 atoms in the primitive cell, 15.85 Å³ per atom, 5.65 g/cm³", "Neighbours: Pr has 12 P at 3.13 Å and 8 Ru at 3.52 Å. Ru has 6 P at 2.38 Å and 2 Pr at 3.52 Å [RuP₆ octahedron, angles 82 to 98°]. P has 2 P at 2.32 and 2.34 Å, 2 Ru at 2.38 Å and 1 Pr at 3.13 Å.", "Formation energy: −0.658 eV per atom, from double hcp Pr (space group P6_3/mmc), hcp Ru (space group P6_3/mmc) and black P (space group Cmce; measured enthalpies usually start from red P or else from white P, which lies higher).", "Magnetism: no moments survive from a start with parallel spins. Pr's 4f moment is left out, since its 4f electrons are held in the core.", "Band gap (optB88-vdW): none, so it is a metal. The density of states at the Fermi level, averaged over about 0.1 eV, is 0.27 per eV per atom."]}, "run_times": {"this_calculation": ["The learned potential PET-OMat, first guess at the structure, which DFT may not use (17 atoms): 8 s on 4 vCPUs (AMD EPYC).", "VASP, optB88-vdW single point, 2 runs (17 atoms): 38 s (3×3×3 k-mesh, spin-polarised, light settings) and 70 s (6×6×6 k-mesh) on 32 vCPUs (AMD EPYC).", "The learned potential PET-OMat, finite-difference Hessian to precondition DFT's relaxation (17 atoms): 19 s on 4 vCPUs (AMD EPYC).", "VASP, optB88-vdW relaxation (17 atoms, 5×5×5 k-mesh, 3 steps): 1.9 min on 32 vCPUs (Intel Xeon).", "VASP, optB88-vdW single point with band energies (17 atoms, 6×6×6 k-mesh, bands at 35 k-points): 1.9 min on 32 vCPUs (AMD EPYC).", "Together these used 3.0 vCPU-hours."]}}